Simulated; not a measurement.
{"formula": "Tl2VBr4Cl2", "space_group": "C2/m", "property": "magnetic ordering temperature, exchange couplings and magnons", "method": {"name": "r²SCAN+U+rVV10 (U = 1 eV on V) fit to collinear orders' energies, with a classical Monte Carlo", "program": "The DFT code and UppASD 6.0.2", "known_error": "On oxides and fluorides with a U it was mostly too low, and came within a quarter of the measured ordering temperature for 7 of 9 in our first test but only 1 of 11 in a second, where it gave 0.1 to 2 times the measured one, and it was far too high for a ferromagnetic iodide."}, "notes": ["These values belong to the calculated collinear order, which may well not be the real one, and another order would have others.", "The couplings are from the energies of collinear orders, with the relaxed crystal held. 18 runs were made, in cells of up to 36 atoms. The k-meshes have 24 to 50 points.", "The Curie–Weiss temperature is much rougher than an ordering temperature, and can have the wrong sign where couplings compete.", "A coupling's neighbours are the number of such pairs that an atom of its first site has, on average.", "With the same couplings, quantum spins S would have mean-field and Curie–Weiss temperatures (S + 1)/S times as large as these classical ones.", "With a U the couplings and magnons may still be too strong. Classical spins order too low, which can hide that in the temperature.", "The values leave out spin–orbit coupling.", "The remaining notes are on the crystal's structure and ground state.", "In our tests on five chlorides and bromides, the gap in r²SCAN with a U was up to 1.5 eV too narrow.", "r²SCAN+U+rVV10 can choose the wrong magnetic order, or give one to a crystal that really has none.", "A U can give moments to a compound with one d electron that really has none, as it does the metal SrVO₃, and VO₂, whose ions really pair."], "caution": "Some of these results are doubtful; see the notes after them.", "structure": {"cell": {"a": 11.654, "b": 7.272, "c": 5.897, "beta": 94.21}, "sites": [["Tl", "4i", 0.3499, 0, 0.7389], ["V", "2a", 0, 0, 0], ["Br", "8j", 0.1046, 0.2479, 0.7969], ["Cl", "4i", 0.1399, 0, 0.2793]], "relaxed_in": "r²SCAN+U+rVV10 (U = 1 eV on V)", "starting_structure": "a calculated one from the Alexandria database"}, "values": {"neel_temperature_K": 3.9, "mean_field_temperature_K": 11, "curie_weiss_temperature_K": 7.2, "model_keeps_the_order": null, "magnon_bandwidth_meV": null, "mean_spins_with_what_they_induce_μB": {"V": 1.0}, "chief_couplings": [{"pair": "V–V", "distance_Å": 5.9, "neighbours": 2, "spins": "parallel", "J_meV": 1.16}, {"pair": "V–V", "distance_Å": 6.87, "neighbours": 4, "spins": "half opposed", "J_meV": -0.07}, {"pair": "V–V", "distance_Å": 7.27, "neighbours": 2, "spins": "opposed", "J_meV": -0.33}, {"pair": "V–V", "distance_Å": 8.77, "neighbours": 4, "spins": "half opposed", "J_meV": 0.06}, {"pair": "V–V", "distance_Å": 9.33, "neighbours": 4, "spins": "half opposed", "J_meV": 0.04}, {"pair": "V–V", "distance_Å": 9.36, "neighbours": 4, "spins": "opposed", "J_meV": 0.02}]}, "ground_state": {"method": "r²SCAN+U+rVV10", "program": "dft", "energy_above_hull_meV_per_atom": 39, "magnetic_order": "antiferromagnetic", "kind_of_order_is_decided_in_this_method": false}, "notes_on_the_results": {"notes": ["They are fitted to E = −Σ J e·e over pairs of unit vectors, so a positive J favours parallel spins. There are 6 couplings, out to 9.4 Å, which take in those of longer bonds. The fit misses the energies by 0.02 meV per spin, where those energies span 3.3 meV per spin.", "All of one atom's couplings add up to: V +2.90 meV. In such a sum each counts as positive where it favours this order. In the model, parallel spins lie 0.52 meV per spin above this order, with the structure held.", "Cooled in UppASD, the model ends in a spiral or canted state, under 0.01 meV per spin below this order. That gain is 0.1% of the cooled state's energy. In that state the V–V pairs at 6.87 Å that are opposed in this order have a mean cosine of −0.09, and the V–V pairs at 6.87 Å that are parallel in this order have a mean cosine of +0.17. The gain is under twice what the fit misses its own energies by, so it doesn't show which state is really lower.", "In a classical Monte Carlo (UppASD) the cooled state orders at 3.9 K, against 11 K in mean field. That state isn't the collinear order that was calculated, but is nearly level with it and has no net moment either, so its temperatures are taken for the crystal's. In one direction its order has next to no stiffness, since its layers or chains are hardly coupled or since couplings cancel, and a lone layer or chain of such spins never quite orders. So the Monte Carlo's figure is only an estimate: the temperature at which the order spreads across the finite sample that was simulated, or across one of its layers. Whether and where the real crystal orders would depend on its anisotropy and on quantum fluctuations, which are left out.", "The remaining notes are on the crystal's structure and ground state.", "The crystal's strongest bonds, judged by their lengths, formed layers before its relaxation, and now form a three-dimensional network.", "The magnetic order is undecided, since the lowest states are too close to rank with confidence.", "The gap depends on the order: in r²SCAN+U+rVV10 and on the same k-points, another state, with a net moment of 1.0 μB per formula unit, has a gap that is 0.15 eV narrower."]}, "run_times": {"this_property": ["r²SCAN+U+rVV10 single point, 18 runs (spin-polarised): from 14 s (18 atoms, 45 k-points) to 2.2 min (36 atoms, 24 k-points) on 16 vCPUs (Intel Xeon), summing to 12 min.", "UppASD, classical Heisenberg Monte Carlo temperature scan with the model's ground state and spin waves (2 spins and 20 couplings per cell, supercells of some thousands of spins): 2.7 min on 16 vCPUs (AMD EPYC).", "Together these used 3.9 vCPU-hours."]}}